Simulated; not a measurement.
{"material": "amorphous HfAl₂O₅", "defect": "P in place of Al", "method": "These results are calculated by density functional theory, in the hybrid HSE06 unless a key names another functional. The film is modelled by 6 periodic cells, with no surface, which were chosen from 8 for a low energy and a wide gap. First the learned potential PET-MAD-S 1.6 quenched them from the melt at about 70 K/ps, with springs to keep hot anions from pairing. r²SCAN then aged each by keeping whichever of over 100 local disturbances lowered it, and r²SCAN+rVV10 relaxed it to zero stress. Plain r²SCAN then relaxed its atoms once more. Each site is a random Al atom of a cell. The film only relaxes about the defect, and isn't melted or annealed with it, so an impurity that was there during growth may be bonded otherwise. Our plane-wave PAW DFT code relaxed each charge at fixed volume and spin, first in r²SCAN (500 eV) from distorted starts and from the neighbouring charges' structures, and then in HSE06 (450 eV) from the best of those, at the k-point (¼, ¼, ¼), with Γ too for the band edges. Spin–orbit coupling and zero-point motion are left out. Charged cells have Kumagai and Oba's correction, and vertical levels that of Gake et al., both in our own code, with the film's dielectric constants from perturbation theory in r²SCAN, at Γ in one to three of its cells.", "known_error": "In our tests, mostly on vacancies, H and main-group guests in oxides and nitrides, a site's thermodynamic level in HSE06 moved by 0.05 eV in VASP at the same structures (root mean square), by 0.2 in a cell four times as large, and by 0.2 with 60% more starts, which moved a mean of six sites by 0.1. Most hardly moved, and a few by 1 eV or more. Those starts moved HSE06's vertical levels by 0.4 eV, and formation energies in both HSE06 and r²SCAN by 0.2, apart from two sites in Si₃N₄. Where we compared them, HSE06's gaps of such cells lay from about 1.5 eV under measured ones (SiO₂ and AlN) to about 1 over (Nb₂O₅), so whether a level near an edge is in a real film's gap isn't settled.", "check_against_measurements": "In HSE06, eleven vertical levels in amorphous oxides were 0.9 eV from measured absorption, photoemission and detrapping energies (root mean square), which misses our bar of 0.6, though an absorption also has the attraction that these leave out. The error in a change was 1.2 eV, against 2.1 for predicting none. HSE06's thermodynamic levels in two silicate glasses failed against redox potentials in melts: under 80% of pairs were in order, and changes were worse than predicting none. A melt compensates each charge and these cells don't, and the errors follow the defect's charge, by about 1 eV for each unit.", "definitions": "A level is the Fermi level at which two relaxed charges are equal in energy, whatever barrier lies between them. A vertical level keeps the atoms of its first charge, and has no attraction between electron and hole. Each method's edges are its own highest filled and lowest empty levels of the same cell with nothing added. They can be tail states, and they and the film's own traps can lie on the miscoordinated atoms that a fast quench leaves. U is the level at which a charge gains an electron less that at which it loses one. It is given only at sites where every carrier is on or beside the defect, and the spin on the P changes in both steps with no bond between anions made or broken, so its mean needn't be the difference of the mean levels. A carrier counts as spread if under about half of it lies in a sphere of 15 atoms' volume. So small a cell can't hold a shallow, hydrogen-like state. A state with no unpaired electron is spin-restricted. Each method has its own state of each charge, which is the lowest that it found, except that one with a spread carrier has to be 0.7 eV lower to count, and one with a carrier trapped elsewhere 0.5 eV. Charges that weren't tried can be lower, as the film itself can trap further carriers. A bond is any contact within 0.45 Å of the covalent radii's sum that no third atom bridges at over 80°. Formation energies have the Fermi level at the method's own valence edge, and exchange atoms with black P and fcc Al. They leave out what the glass itself gained, where undoing the defect shows a gain. If the P held all the change, its formal valence would be the charge plus 3. An atom's spin or share is that in its Voronoi cell.", "charges_tried": ["+2", "+1", "0", "−1"], "site": "2 of 6", "place_angstrom": [9.05, 7.23, 0.06], "bonds_of_the_Al_that_was_there_in_r2scan": "O at 1.88, O at 1.89, O at 1.92, O at 1.93, O at 1.98, O at 2.01 Å", "the_host_cells_atoms_by_number_of_bonds_in_r2scan": {"Al": {"4": 13, "5": 8, "6": 7}, "Hf": {"6": 6, "7": 7, "8": 1}, "O": {"2": 2, "3": 49, "4": 19}}, "structure_before_relaxing_made_from_the_r2scan_host": {"lattice_angstrom": [[10.732, -0.236, -0.228], [-0.23, 10.615, 0.02], [-0.227, 0.023, 10.949]], "positions_angstrom": {"Al1": [4.7, 9.43, 9.65], "Al2": [2.92, 1.14, 8.83], "Al3": [5.49, 3.4, 0.52], "Al4": [5.31, 6.59, 3.25], "Al5": [2.24, 4.52, 8.93], "Al6": [5.73, 9.26, 7.14], "Al7": [6.22, 8.2, 0.74], "Al8": [2.58, 7.55, 4.81], "Al9": [5.25, 9.54, 4.17], "Al10": [7.95, 2.32, 3.15], "Al11": [4.5, 2.11, 3.25], "Al12": [7.86, 7.38, 3.32], "Al13": [5.04, 6.18, 6.59], "Al14": [5.91, 1.43, 9.15], "Al15": [9.43, 2.27, 7.7], "Al16": [-0.6, 1.37, 5.15], "Al17": [4.65, 0.27, 1.13], "Al18": [2.67, 4.89, 3.55], "Al19": [5.08, 3.78, 8.22], "Al20": [10.55, 3.86, 3.59], "Al21": [0.62, 2.43, 10.45], "Al22": [8.09, 4.91, 1.52], "Al23": [1.06, 1.83, 2.57], "Al24": [8.66, 4.99, 9.36], "Al25": [5.43, 4.01, 4.84], "Al26": [6.66, 6.83, 8.88], "Al27": [0.74, 5.28, 6.14], "Hf28": [8.53, -0.19, 9.1], "Hf29": [0.55, 10.45, 7.16], "Hf30": [2.9, 3.01, 6.3], "Hf31": [6.69, 1.67, 5.87], "Hf32": [3.79, 6.57, 0.07], "Hf33": [2.6, 7.97, 8.03], "Hf34": [10.46, 7.96, 4.89], "Hf35": [9.47, 9.7, 1.72], "Hf36": [1.23, 9.52, 10.48], "Hf37": [2.37, 10.08, 3.18], "Hf38": [0.43, 5.35, 0.76], "Hf39": [8.85, 2.06, 0.38], "Hf40": [9.8, 7.6, 8.19], "Hf41": [8.47, 5.2, 6.17], "O42": [7.37, 1.32, 10.04], "O43": [5.61, 3.12, 9.79], "O44": [8.56, 1.0, 2.12], "O45": [9.34, 3.96, -0.15], "O46": [6.26, 10.12, 8.63], "O47": [1.96, 6.53, 0.77], "O48": [9.52, 6.05, 1.44], "O49": [4.96, 7.33, 1.59], "O50": [9.13, 8.64, 3.42], "O51": [10.24, 9.81, 8.72], "O52": [1.07, 6.51, 4.94], "O53": [5.51, 7.72, 10.0], "O54": [2.69, 1.59, 3.19], "O55": [4.2, 3.96, 3.42], "O56": [10.38, 6.22, 6.79], "O57": [1.9, 4.11, 4.96], "O58": [4.45, 4.78, 0.48], "O59": [4.18, 9.16, 7.9], "O60": [0.35, -0.11, 5.1], "O61": [10.02, 4.21, 5.24], "O62": [8.95, 3.92, 7.9], "O63": [4.89, 0.15, 2.99], "O64": [1.16, 4.1, 10.24], "O65": [5.64, 5.45, 8.22], "O66": [8.44, 1.53, 4.71], "O67": [5.61, 9.82, 0.44], "O68": [3.46, 6.46, 3.61], "O69": [-0.24, 8.7, 0.62], "O70": [7.01, 5.95, 2.56], "O71": [1.09, 4.65, 2.64], "O72": [3.33, 3.12, 8.55], "O73": [2.4, 1.25, 7.08], "O74": [1.44, 8.68, 6.45], "O75": [8.18, 8.29, 9.41], "O76": [8.15, 6.2, 7.97], "O77": [7.16, 3.35, 1.19], "O78": [6.3, 2.51, 3.73], "O79": [7.91, 8.2, 1.21], "O80": [7.03, 3.76, 5.82], "O81": [9.57, 8.8, 6.56], "O82": [0.73, 0.12, 2.37], "O83": [0.29, 2.5, 1.15], "O84": [4.73, 2.02, 1.36], "O85": [9.45, 0.06, -0.01], "O86": [5.92, 10.25, 5.67], "O87": [3.42, 6.95, 6.39], "O88": [2.99, 6.09, 9.05], "O89": [5.65, 2.14, 7.56], "O90": [9.93, 6.18, 9.88], "O91": [-0.16, 1.77, 6.82], "O92": [1.49, 4.33, 7.38], "O93": [4.53, 2.18, 5.2], "O94": [6.24, 8.18, 3.67], "O95": [9.89, 1.83, 9.33], "O96": [4.4, 0.63, 9.7], "O97": [8.98, 3.76, 2.75], "O98": [2.82, 10.04, 1.22], "O99": [1.99, 10.06, 8.61], "O100": [8.11, 1.12, 7.39], "O101": [6.15, 7.59, 7.14], "O102": [7.46, 5.95, 10.43], "O103": [1.76, 1.18, 10.21], "O104": [3.13, 8.56, 10.18], "O105": [1.31, 8.53, 3.74], "O106": [0.9, 7.92, 9.18], "O107": [0.13, 2.37, 3.92], "O108": [3.63, 9.02, 4.52], "O109": [5.69, 5.81, 4.9], "O110": [8.69, 6.62, 4.74], "O111": [4.43, 4.34, 6.48], "P112": [9.05, 7.23, 0.06]}}, "gap_in_hse06_ev": 5.89, "gap_in_r2scan_ev": 4.81, "levels": [{"charges": "+2/+1", "above_valence_edge_in_hse06_ev": 4.33, "below_conduction_edge_in_hse06_ev": 1.56, "above_valence_edge_in_r2scan_ev": 3.27}, {"charges": "+1/0", "above_valence_edge_in_hse06_ev": 2.51, "below_conduction_edge_in_hse06_ev": 3.38, "above_valence_edge_in_r2scan_ev": 1.88}, {"charges": "0/−1", "above_valence_edge_in_hse06_ev": 4.66, "below_conduction_edge_in_hse06_ev": 1.22, "above_valence_edge_in_r2scan_ev": 3.63}, {"charges": "+2/0", "above_valence_edge_in_hse06_ev": 3.42, "below_conduction_edge_in_hse06_ev": 2.47, "above_valence_edge_in_r2scan_ev": 2.57}], "vertical_levels": [{"from_charge": "+1", "to_charge": "+2", "above_valence_edge_in_hse06_ev": 0.82, "below_conduction_edge_in_hse06_ev": 5.07}, {"from_charge": "+1", "to_charge": "0", "above_valence_edge_in_hse06_ev": 4.54, "below_conduction_edge_in_hse06_ev": 1.34}, {"from_charge": "0", "to_charge": "+1", "above_valence_edge_in_hse06_ev": 0.57, "below_conduction_edge_in_hse06_ev": 5.32}, {"from_charge": "−1", "to_charge": "0", "above_valence_edge_in_hse06_ev": 2.14, "below_conduction_edge_in_hse06_ev": 3.75}], "u_by_charge_in_hse06_ev": {"+1": -1.82, "0": 2.16}, "states_in_hse06": [{"charge": "+2", "unpaired_electrons": 0, "lowest_of_the_charges_tried_at_fermi_levels": "below 3.42 eV", "formation_energy_in_r2scan_ev": -0.02, "correction_included_in_hse06_ev": 0.6, "bonds_of_the_added_P": "O at 1.60, O at 1.62, O at 1.67, O at 1.69, O at 1.70 Å", "unpaired_electrons_tried_in_either_method": [0], "starts": {"HSE06": 2, "r²SCAN": 7}, "largest_force_ev_per_angstrom": 0.04, "relaxed_positions_of_atoms_that_moved_over_0.15_angstrom": {"Al7": [6.27, 8.08, 0.65], "Al12": [7.73, 7.34, 3.7], "Al22": [8.07, 4.92, 1.69], "Al26": [6.64, 7.03, 8.65], "Hf38": [0.53, 5.16, 0.81], "Hf41": [8.5, 5.13, 6.31], "O50": [9.0, 8.56, 3.41], "O56": [10.39, 6.13, 7.0], "O69": [-0.47, 8.49, 0.69], "O70": [7.07, 6.01, 2.69], "O75": [8.02, 8.38, 9.12], "O76": [8.14, 6.16, 8.13], "O79": [8.02, 8.13, 0.99], "O90": [9.84, 6.31, 10.11], "O101": [6.14, 7.64, 7.0], "O102": [7.65, 6.09, 10.8], "O110": [8.67, 6.66, 5.01], "P112": [9.16, 7.07, 0.36]}}, {"charge": "+1", "unpaired_electrons": 1, "carriers": "on or beside the defect", "formation_energy_in_r2scan_ev": 3.25, "correction_included_in_hse06_ev": 0.2, "bonds_of_the_added_P": "O at 1.57, O at 1.59, O at 1.61 Å", "atoms_with_most_spin": [{"atom": "P112", "spin": 0.49}, {"atom": "O102", "spin": 0.12, "from_the_added_atom_angstrom": 2.3, "bonds": "Al at 1.83, Al at 1.99, Al at 2.17 Å"}], "unpaired_electrons_tried_in_either_method": [1], "starts": {"HSE06": 2, "r²SCAN": 14}, "largest_force_ev_per_angstrom": 0.032, "relaxed_positions_of_atoms_that_moved_over_0.15_angstrom": {"Al22": [7.97, 4.97, 1.41], "Hf35": [9.29, 9.83, 1.83], "Hf38": [0.55, 5.03, 0.81], "O47": [1.96, 6.33, 0.74], "O69": [-0.29, 8.54, 0.72], "O75": [8.07, 8.38, 9.14], "O79": [7.8, 8.35, 1.5], "O90": [9.92, 6.25, 10.03], "O102": [7.43, 5.76, 10.55], "P112": [9.45, 7.12, 0.23]}}, {"charge": "0", "unpaired_electrons": 0, "carriers": "on or beside the defect", "lowest_of_the_charges_tried_at_fermi_levels": "above 3.42 eV and below 4.66 eV", "formation_energy_in_r2scan_ev": 5.13, "bonds_of_the_added_P": "O at 1.63, O at 1.65, O at 1.65, Hf at 2.93 Å", "other_minima": [{"uncorrected_energy_over_this_in_hse06_ev": 0.25, "unpaired_electrons": 0}], "unpaired_electrons_tried_in_either_method": [0, 2], "starts": {"HSE06": 2, "r²SCAN": 29}, "largest_force_ev_per_angstrom": 0.017, "relaxed_positions_of_atoms_that_moved_over_0.15_angstrom": {"Al9": [5.13, 9.61, 4.24], "Al12": [7.75, 7.61, 3.37], "Al16": [-0.61, 1.22, 5.08], "Al20": [10.6, 3.8, 3.74], "Al22": [7.96, 4.86, 1.96], "Al24": [8.7, 4.87, 9.24], "Al26": [6.71, 6.96, 8.79], "Hf35": [9.6, 9.29, 1.5], "Hf36": [1.37, 9.56, 10.44], "Hf37": [2.21, 10.08, 3.18], "Hf38": [0.48, 4.99, 0.76], "O44": [8.47, 1.14, 2.08], "O45": [9.43, 3.84, -0.35], "O47": [1.98, 6.19, 0.74], "O48": [9.4, 5.84, 1.35], "O60": [0.52, -0.13, 5.04], "O69": [0.34, 8.71, 0.73], "O70": [6.94, 6.04, 2.69], "O75": [8.05, 8.38, 9.02], "O79": [7.63, 8.39, 1.66], "O94": [6.1, 8.21, 3.87], "O97": [8.94, 3.81, 3.01], "O108": [3.5, 9.1, 4.54], "P112": [9.03, 6.8, 0.07]}}, {"charge": "−1", "unpaired_electrons": 1, "carriers": "on or beside the defect", "lowest_of_the_charges_tried_at_fermi_levels": "above 4.66 eV", "formation_energy_in_r2scan_ev": 8.76, "correction_included_in_hse06_ev": 0.05, "bonds_of_the_added_P": "O at 1.56, O at 1.61, Hf at 2.65 Å", "atoms_with_most_spin": [{"atom": "P112", "spin": 0.56}, {"atom": "O69", "spin": 0.12, "from_the_added_atom_angstrom": 1.6, "bonds": "P at 1.56, Hf at 2.04 Å"}], "unpaired_electrons_tried_in_either_method": [1], "starts": {"HSE06": 1, "r²SCAN": 31}, "largest_force_ev_per_angstrom": 0.024, "relaxed_positions_of_atoms_that_moved_over_0.15_angstrom": {"Al7": [6.15, 8.29, 0.84], "Al9": [5.12, 9.57, 4.25], "Al10": [7.88, 2.6, 3.1], "Al12": [7.71, 7.51, 3.42], "Al22": [8.05, 5.07, 1.27], "Hf32": [3.95, 6.52, 0.01], "Hf34": [10.4, 7.84, 4.99], "Hf35": [9.06, 9.91, 2.08], "Hf36": [1.44, 9.59, 10.37], "Hf37": [2.17, 10.02, 3.14], "Hf38": [0.57, 5.27, 0.63], "Hf40": [9.8, 7.54, 8.34], "O44": [8.46, 1.19, 2.15], "O47": [2.2, 6.25, 0.77], "O48": [9.8, 6.29, 1.38], "O50": [9.04, 8.73, 3.71], "O58": [4.66, 4.8, 0.48], "O59": [4.28, 9.03, 7.9], "O64": [1.28, 3.96, 10.22], "O69": [0.64, 8.39, 0.73], "O70": [7.05, 6.1, 2.46], "O75": [8.05, 8.35, 9.14], "O79": [7.5, 8.62, 1.82], "O81": [9.68, 8.77, 6.66], "O82": [0.55, 0.1, 2.46], "O85": [9.39, -0.11, 0.13], "O90": [10.2, 5.9, 9.69], "O94": [6.05, 8.13, 3.91], "O97": [8.97, 3.99, 2.74], "O99": [2.1, 10.05, 8.46], "O102": [7.42, 5.72, 10.45], "O105": [1.16, 8.47, 3.75], "O108": [3.47, 9.1, 4.49], "P112": [9.88, 7.77, 0.76]}}]}